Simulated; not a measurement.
{"formula": "BiHP4O12", "space_group": "P-1", "property": "surface energy and band edges", "of": {"face": "(0 1 0)", "termination": "H (out of HO), with O at 0.63 Å, O at 1.35 Å, P at 2.13 Å, O (out of HO) at 2.22 Å and PO at 2.65 Å beneath it as cut"}, "method": {"name": "r²SCAN on a slab, with HSE06 for the band edges that are marked so", "program": "dft", "known_error": "In our tests on ten faces, ionisation energies were on average 0.4 eV off in HSE06 and 0.8 in r²SCAN, and up to 1.1 and 1.7 too low (MgO), and seven faces' affinities 0.3 and 0.4 eV off on average, and up to 0.9 and 1.2; the surface energy is untested."}, "notes": ["The band edges are the crystal's own, and leave out the face's states in the gap.", "The cut isn't flat, but goes round some atoms.", "The slab is bare and stoichiometric. A learned potential (PET-OMat) chose its cut and starting positions, from which r²SCAN relaxed it, with its middle held. A reconstruction may have been missed.", "The remaining notes are on the crystal's structure and ground state.", "With spin–orbit coupling a gap in r²SCAN is usually too narrow, so it needn't be nearer the real one than the gap without."], "caution": "Some of these results are doubtful; see the notes after them.", "structure": {"cell": {"a": 7.106, "b": 8.645, "c": 8.877, "alpha": 98.75, "beta": 112.02, "gamma": 107.86}, "sites": [["Bi", "2i", 0.0966, 0.2636, 0.261], ["H", "2i", 0.482, 0.8579, 0.7583], ["P", "2i", 0.0795, 0.3855, 0.6599], ["P", "2i", 0.2073, 0.1921, 0.893], ["P", "2i", 0.3884, 0.7104, 0.42], ["P", "2i", 0.4304, 0.8708, 0.1591], ["O", "2i", 0.0416, 0.0305, 0.7563], ["O", "2i", 0.1125, 0.5678, 0.696], ["O", "2i", 0.1734, 0.3156, 0.5547], ["O", "2i", 0.1709, 0.3526, 0.8421], ["O", "2i", 0.1793, 0.7372, 0.4252], ["O", "2i", 0.1927, 0.8009, 0.0421], ["O", "2i", 0.2414, 0.2122, 0.0716], ["O", "2i", 0.3226, 0.5407, 0.3012], ["O", "2i", 0.4331, 0.9385, 0.8092], ["O", "2i", 0.4429, 0.2393, 0.3985], ["O", "2i", 0.4494, 0.2286, 0.9026], ["O", "2i", 0.4783, 0.8585, 0.3452]], "relaxed_in": "r²SCAN", "starting_structure": "a measured one from the Crystallography Open Database", "slab": {"atoms": 108, "thickness_A": 23.5, "surface_cell": {"a": 7.11, "b": 8.88, "gamma": 68.0}}}, "values": {"surface_energy_J_per_m2": 0.3, "ionisation_energy_eV": 8.38, "electron_affinity_eV": 2.61, "ionisation_energy_hse06_eV": 9.07, "electron_affinity_hse06_eV": 2.38, "gap_at_face_eV": 4.93, "filled_surface_states_above_valence_top_eV": 0.26, "empty_surface_states_below_conduction_bottom_eV": 0.59, "tensile_surface_stress_averaged_over_directions_N_per_m": 0.7, "outer_atoms_move_out_from_slab_middle_A": {"H": -0.69}}, "ground_state": {"method": "r²SCAN", "program": "dft", "energy_above_hull_meV_per_atom": 0, "magnetic_order": "none"}, "notes_on_the_results": {"notes": ["Relaxing moves H atoms by up to 1.3 Å, so the values are of a face that has rearranged, and may no longer end as it was cut.", "The cut breaks 3.4 Bi–O (2.39 Å) bonds per nm², besides 3.4 H···O (1.85 Å) hydrogen bonds, for the two new faces together.", "The values leave out spin–orbit coupling, which takes the crystal's gap from 5.77 to 4.66 eV, and can move both band edges.", "The remaining notes are on the crystal's structure and ground state.", "Without spin–orbit coupling, a wide gap in r²SCAN of an oxide of Bi is typically within about 10% of the measured edge of absorption."]}, "run_times": {"this_property": ["The learned potential PET-OMat, first guess at the structure, which DFT may not use (36 atoms): 12 s on 4 vCPUs (Intel Xeon).", "The learned potential PET-OMat, screening and relaxations of candidate slabs, 4 runs: from 3.0 min (at most 128 atoms, 1 face) to 19 min (at most 128 atoms, 14 faces) on 16 vCPUs (AMD EPYC), summing to 36 min.", "r²SCAN relaxation in a fixed cell, 5 runs (6 k-points, cell with vacuum): from 72 s (72 atoms, 11 steps) to 3.8 min (108 atoms, 12 steps) on 16 vCPUs (Intel Xeon), summing to 10 min.", "r²SCAN single point, 10 runs: from 8 s (36 atoms, 30 k-points) to 50 s (108 atoms, 6 k-points, cell with vacuum) on 16 vCPUs (Intel Xeon), summing to 5.0 min.", "r²SCAN single point with band energies, 3 runs: from 13 s (36 atoms, 3×3×3 k-mesh, bands at 1 k-point) to 1.8 min (108 atoms, 9 k-points, bands at 20 k-points, cell with vacuum) on 16 vCPUs (Intel Xeon), summing to 3.6 min.", "r²SCAN single point with band energies (36 atoms, 12 k-points, bands at 1 k-point): 18 s on 4 vCPUs (Intel Xeon).", "HSE06 single point with band energies (36 atoms, 12 k-points, bands at 2 k-points): 51 s on 16 vCPUs (Intel Xeon).", "HSE06 single point, 2 runs (72 atoms, 4 k-points, cell with vacuum): 71 s to 2.4 min each on 16 vCPUs (Intel Xeon).", "Together these used 16 vCPU-hours.", "These runs were for 3 cuts of its faces together."]}}